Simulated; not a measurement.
{"formula": "Sc2AlSi2", "space_group": "P4/mbm", "property": "phonon-limited electrical resistivity", "method": {"name": "Harmonic phonons and their coupling to the electrons by linear response in r²SCAN, without spin–orbit coupling, and then the Boltzmann equation, whose result our own script scales to the converged plasma energy", "program": "dft", "known_error": "In our tests it gave 0.35 to 1.6 times the measured resistivities of 37 compounds, and typically 0.85 times."}, "notes": ["The mesh of phonons stands for a supercell 12 Å wide. The electrons' smearing of 0.4 eV, with which the phonons were calculated, can hide a weak charge-density wave. For the sums over the Fermi surface, the phonons and their coupling were interpolated onto a much denser mesh.", "The resistivity that is given without an axis is the inverse of the conductivity's mean over directions, the mean free path is a mean too, and the plasma energy a root mean square.", "In our tests on 20 superconductors, λ in r²SCAN was typically 1.5 times the value inferred from experiment."], "caution": "Some of these results are doubtful; see the notes after them.", "structure": {"cell": {"a": 6.585, "c": 3.998}, "sites": [["Sc", "4g", 0.1759, 0.6759, 0], ["Al", "2b", 0, 0, 0.5], ["Si", "4h", 0.374, 0.874, 0.5]], "relaxed_in": "r²SCAN", "starting_structure": "a calculated one from the Materials Project"}, "values": {"resistivity_300K_microohm_cm": 27, "resistivity_by_axis_300K_microohm_cm": {"a": 28, "c": 24}, "resistivity_rise_300K_percent_per_K": 0.41, "resistivity_77K_microohm_cm": 2.4, "resistivity_of_8nm_wire_along_best_of_three_axes_300K_microohm_cm": 45, "current_weighted_mean_free_path_300K_nm": 9.0, "drude_lifetime_300K_fs": 17, "electronic_thermal_conductivity_by_wiedemann_franz_300K_W_per_m_K": 27, "plasma_energy_eV": 3.3, "plasma_energy_by_axis_eV": {"a": 3.3, "c": 3.4}, "root_mean_square_fermi_speed_1e6_m_per_s": 0.49, "states_of_both_spins_at_fermi_level_per_eV_per_atom": 0.31, "electron_phonon_coupling_lambda": 0.27, "transport_electron_phonon_coupling": 0.29, "phonon_energy_below_which_half_of_the_transport_coupling_lies_meV": 26, "phonon_energy_below_which_half_of_the_resistivity_at_77K_lies_meV": 22}, "ground_state": {"method": "r²SCAN", "program": "dft", "energy_above_hull_meV_per_atom": 0, "magnetic_order": "none"}, "notes_on_the_results": {"notes": ["In μΩ cm, the resistivity is 1207 times the transport coupling, λ_tr, over the square of the plasma energy in eV, times 0.89 for how fully 300 K excites the phonons, and times 0.95 for the rest: the current favours the states that scatter least, and the bands change within kT of the Fermi level. The rise with temperature and the value at 77 K are by Ziman's formula, which at 77 K lay 10 to 80% above the full Boltzmann equation in our tests.", "The wire is a square one along c, the best of three directions at right angles, whose walls scatter every electron diffusely. Wires in other directions may differ: in our two tests on cubic metals, they gave up to 7% more in NiAl, and about twice as much in ReO₃.", "The mean free path isn't scaled to the converged plasma energy, and its convergence with the mesh for the Fermi surface wasn't checked. With an eighth of the points on the mesh for the Fermi surface, the resistivity comes out within 1%, and the wire's differs by under 1%. The full mesh's density of states is within 3% of the converged one. The phonons' own mesh wasn't refined. At q = (0.5, 0, 0) and q = (0.5, 0, 0.5) in the reciprocal axes of the cell that is given, where a distortion would double the primitive cell, the phonons are merely interpolated, so an instability there could be missed."]}, "run_times": {"this_property": ["r²SCAN single point, 2 runs (10 atoms): 4 s (48 k-points) and 17 s (504 k-points) on 4 vCPUs.", "r²SCAN relaxation (10 atoms, 216 k-points, 3 steps): 9 s on 4 vCPUs (AMD EPYC).", "r²SCAN DFPT electron–phonon coupling with its ground state, Boltzmann resistivity and Eliashberg equations (10 atoms, 216 k-points, 8-point q-mesh, 4,096-point fine k- and q-mesh): 46 min on 16 vCPUs (AMD EPYC).", "Together these used 12 vCPU-hours."]}}